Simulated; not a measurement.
{"formula": "Hf10FeSb5", "space_group": "I422", "property": "Bader charges", "method": {"name": "r²SCAN, with Bader's analysis of the density", "program": "our DFT code", "known_error": "In our tests on over 100 crystals, our DFT code's and VASP's mean charges of an element differed by 0.01 e in the median, and by about 0.3 e at most, in perchlorates, where our DFT code's match a calculation with all the electrons."}, "notes": ["Sites are numbered by element in the order of the structure's list, and are given only where an element's atoms differ by 0.05 e or more.", "A Bader charge is not an oxidation state: in a salt it's usually smaller, and in an alloy it also counts how the atoms share the space.", "Our own script averages the atoms' charges, and gives any maximum of the density on a bond between two like atoms of a non-metal or metalloid to those atoms.", "Electrons between the atoms, as in an electride, count as an atom's unless the density has a maximum there.", "The values leave out spin–orbit coupling.", "The remaining notes are on the crystal's structure and ground state.", "r²SCAN can give a metal moments that are too large, or that the real one lacks, and can choose the wrong order."], "caution": "The crystal's structure or ground state is in some doubt; see the notes after the results.", "values": {"mean_charges_e": {"Hf": 0.98, "Fe": -1.31, "Sb": -1.69}, "charges_of_unlike_sites_e": {"Hf1": 0.79, "Hf2": 1.02}, "mean_basin_volumes_Å3": {"Hf": 17.3, "Fe": 19.0, "Sb": 28.4}}, "structure": {"cell": {"a": 10.973, "c": 5.551}, "sites": [["Hf", "4c", 0, 0.5, 0], ["Hf", "16k", 0.0757, 0.216, 0.7595], ["Fe", "2a", 0, 0, 0], ["Sb", "2b", 0, 0, 0.5], ["Sb", "8j", 0.336, 0.836, 0.25]], "relaxed_in": "r²SCAN", "starting_structure": "a calculated one, made by putting other elements into a structure from the Materials Project or the Crystallography Open Database and relaxing it with the learned potential PET-OMat"}, "ground_state": {"method": "r²SCAN", "program": "our DFT code", "energy_above_hull_meV_per_atom": 0, "magnetic_order": "antiferromagnetic", "kind_of_order_is_decided_in_this_method": false}, "notes_on_the_results": {"notes": ["The remaining notes are on the crystal's structure and ground state.", "The magnetic order is undecided, since the lowest states are too close to rank with confidence."]}, "run_times": {"this_property": ["Our DFT code, r²SCAN single point with Bader charges (32 atoms, 160 k-points, spin-polarised): 40 min on 16 vCPUs (Intel Xeon)."]}}